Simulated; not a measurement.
{"material": "YB₂ on Ge(111)", "family": "metallic compounds on silicon and germanium", "design": {"semiconductor": "Ge", "face": "(111)", "contact": "YB2"}, "name": "YB₂ on Ge(111)", "semiconductor": "Ge", "semiconductor_face": "(111)", "contact": "YB2", "contact_structure": "relaxed from COD 1510853", "contact_space_group": "P6/mmm", "spin": "none, so any magnetic order is left out", "terminating_element": null, "segregated_element": null, "method": "Periodic cells of alternating semiconductor and contact, each with two interfaces and its own orientation of the contact, which takes the strain. The learned potential PET-MAD chose each cell's endings and arrangement. Our DFT code then relaxed all but the semiconductor's middle in r²SCAN (PAW, 480 eV). A barrier joins r²SCAN's Fermi level to the bulk's HSE06 band edges through the electrostatic potential in that middle, with spin–orbit coupling in the valence edge. It and the interface energy are means of the cell's two interfaces. The interface energy is against the bulk semiconductor and the strained contact, whose strain energy is the learned potential's, at the chemical potentials given, which are in the middle of any range that is left free, and against the pure element for any added atoms. That with no reservoir has each cell at the potentials that favour it least, of those that the two crystals allow. A relaxation has settled once its forces are under 0.12 eV/Å and the next step promises under 0.03 eV, or once they are under 0.35 eV/Å and two steps have gained under 0.03 eV.", "check_against_measurements": {"summary": "This method failed its comparison with measurements on such contacts. Against published barriers of 12 compound contacts on Si and Ge, half of them sputtered nitrides and most with one reading, it was 0.30 eV off (root mean square). The difference between two contacts was 0.36 eV off, which is worse than the 0.26 eV of predicting none, and had the right sign in only 7 of 18 pairs that differ by 0.2 eV or more. Three of the nitrides, including the worst miss, had an amorphous layer at the interface, which the calculation lacks, but it fails without them too. SiGe and interface energies are unchecked. So these values are this method's, and aren't known to be a real contact's.", "properties": {}}, "known_limit": "In the comparison with measurements, six of the seven contacts on Ge whose electron barriers were calculated under 0.35 eV measure 0.49 to 0.60 eV. So a low calculated electron barrier on Ge, or a high one for holes, is probably not a real contact's.", "notes": ["every interface is clean and at 0 K; the search lets the outer 3 to 4 Å of each crystal mix, which for a reactive metal can take up most or all of the contact, as that may be only 11 Å thick", "the search is short and can miss the lowest arrangement, and the barriers have no image lowering or band bending", "the k-mesh is shifted to leave out the zone's centre, so states at a band's very edge aren't sampled; a negative barrier means that the Fermi level lies in the band, and its size is rough", "VASP supplied the band edges' small steps from the k-mesh to the true extrema, and the spin–orbit shift"], "caution": "Some of these results are doubtful; see the notes after them.", "electron_barrier_eV": 0.69, "hole_barrier_eV": -0.03, "hse06_band_gap_eV": 0.65, "interface_energy_J_per_m2": -0.01, "interface_energy_with_no_reservoir_J_per_m2": 0.89, "values_are": "means over the cells", "cells_without_a_result": 0, "barrier_standard_error_eV": 0.14, "barrier_standard_error_is": "from the 0.14 eV by which such a contact's cells usually scatter", "chemical_potentials_against_the_elements_eV": {"Ge": 0.0, "Y": -0.96, "B": -0.48}, "cells": [{"contact_face": "(10-10)", "contact_strains_percent": [5.4, 3.8], "area_angstrom2": 55.8, "formula": "B29Ge58Y21", "electron_barrier_eV": 0.69, "hole_barrier_eV": -0.03, "interface_energy_J_per_m2": -0.01, "rough_electron_barriers_at_the_semiconductors_upper_and_lower_faces_from_the_field_in_its_middle_eV": [0.81, 0.56], "k_mesh": [4, 4, 1], "largest_force_eV_per_angstrom": 0.079, "relaxation_settled": true, "thickest_mixed_layer_angstrom": 3.0, "contact_atoms": 50, "contact_atoms_over_3.6_angstrom_from_the_semiconductors": 20, "structure_from_the_learned_potential": {"lattice_angstrom": [[8.027, 0.0, 0.0], [-4.013, 6.951, 0.0], [3.239, -2.829, 36.804]], "species": ["Y", "Y", "Y", "Y", "B", "B", "B", "B", "B", "B", "B", "Ge", "Y", "Y", "Y", "Y", "Ge", "Ge", "Y", "Ge", "Ge", "Ge", "Ge", "Ge", "Ge", "Ge", "Ge", "Ge", "Ge", "Ge", "Ge", "Ge", "Ge", "Ge", "Ge", "Ge", "Ge", "Ge", "Ge", "Ge", "Ge", "Ge", "Ge", "Ge", "Ge", "Ge", "Ge", "Ge", "Ge", "Ge", "Ge", "Ge", "Ge", "Ge", "Ge", "Ge", "Ge", "Ge", "Ge", "Ge", "Ge", "Ge", "Ge", "Ge", "Ge", "Ge", "Ge", "Ge", "Ge", "Ge", "Ge", "Ge", "Y", "Y", "Y", "Y", "Ge", "Ge", "B", "B", "B", "B", "B", "B", "Y", "Y", "Y", "Y", "B", "B", "B", "B", "B", "B", "B", "B", "Y", "Y", "Y", "Y", "B", "B", "B", "B", "B", "B", "B", "B"], "cartesian_positions_angstrom": [[-2.591, 6.533, -16.69], [1.373, 6.531, -16.687], [5.409, 3.04, -16.663], [1.398, 3.044, -16.652], [3.403, 4.617, -15.788], [-0.607, 1.493, -15.753], [-0.597, 4.836, -15.773], [3.402, 1.279, -15.743], [-0.598, 6.537, -14.95], [3.404, 3.065, -14.881], [-0.601, 3.051, -14.853], [3.393, 6.53, -14.547], [-2.457, 4.747, -13.849], [1.191, 4.797, -13.759], [5.201, 1.291, -13.672], [1.621, 1.276, -13.679], [-0.563, 2.68, -12.422], [3.451, 3.258, -12.434], [3.371, 6.345, -11.507], [-1.873, 6.353, -11.373], [0.497, 6.574, -11.078], [5.641, 3.827, -11.038], [1.41, 3.817, -11.004], [-3.908, 6.949, -8.812], [0.164, 6.925, -8.619], [1.948, 3.418, -8.603], [5.939, 3.44, -8.576], [2.072, 1.074, -7.825], [3.959, 4.683, -7.804], [6.164, 1.113, -7.774], [-0.041, 4.613, -7.779], [2.007, 1.158, -5.325], [0.0, 4.634, -5.325], [6.02, 1.158, -5.325], [4.013, 4.634, -5.325], [4.013, 2.317, -4.506], [2.007, 5.793, -4.506], [0.0, 2.317, -4.506], [-2.007, 5.793, -4.506], [4.013, 2.317, -2.048], [2.007, 5.793, -2.048], [0.0, 2.317, -2.048], [-2.007, 5.793, -2.048], [-2.007, 3.476, -1.229], [-4.013, 6.951, -1.229], [2.007, 3.476, -1.229], [0.0, 6.951, -1.229], [6.02, 3.476, 1.229], [4.013, 6.951, 1.229], [2.007, 3.476, 1.229], [0.0, 6.951, 1.229], [0.0, 4.634, 2.048], [2.007, 1.158, 2.048], [4.013, 4.634, 2.048], [6.02, 1.158, 2.048], [0.0, 4.634, 4.506], [2.007, 1.158, 4.506], [4.013, 4.634, 4.506], [6.02, 1.158, 4.506], [2.007, 5.793, 5.325], [4.013, 2.317, 5.325], [-2.007, 5.793, 5.325], [0.0, 2.317, 5.325], [-2.013, 5.955, 7.758], [-0.034, 2.338, 7.768], [3.866, 2.322, 7.802], [2.025, 5.83, 7.856], [5.908, 3.576, 8.401], [1.903, 3.496, 8.826], [0.021, 0.051, 8.8], [4.027, 0.033, 8.799], [-1.291, 3.443, 10.672], [0.842, 1.83, 11.252], [4.506, 1.843, 11.293], [-3.185, 5.455, 11.388], [0.528, 5.432, 11.386], [6.656, 0.266, 12.382], [2.671, 3.716, 12.412], [2.619, 0.166, 12.678], [-1.45, 3.772, 12.768], [-1.392, 5.442, 13.527], [2.639, 1.744, 13.567], [-1.414, 2.169, 13.614], [2.631, 5.447, 13.687], [0.609, 3.696, 14.445], [0.646, 0.222, 14.446], [4.61, 0.212, 14.447], [4.633, 3.699, 14.49], [6.641, 1.989, 15.406], [2.629, 1.925, 15.395], [-1.384, 5.437, 15.423], [2.63, 5.443, 15.439], [-1.386, 3.712, 16.403], [2.627, 3.699, 16.38], [2.628, 0.214, 16.384], [6.641, 0.224, 16.378], [4.637, 5.44, 17.308], [0.618, 5.436, 17.305], [0.617, 1.959, 17.293], [4.638, 1.955, 17.297], [-1.382, 3.7, 18.256], [2.629, 3.686, 18.218], [2.631, 0.228, 18.228], [6.642, 0.226, 18.219], [-1.382, 5.469, 19.228], [2.629, 5.443, 19.191], [2.632, 1.958, 19.181], [6.638, 1.931, 19.208]]}, "structure_relaxed_in_r2scan": {"lattice_angstrom": [[8.027, 0.0, 0.0], [-4.013, 6.951, 0.0], [3.216, -2.825, 36.802]], "species": ["Y", "Y", "Y", "Y", "B", "B", "B", "B", "B", "B", "B", "Ge", "Y", "Y", "Y", "Y", "Ge", "Ge", "Y", "Ge", "Ge", "Ge", "Ge", "Ge", "Ge", "Ge", "Ge", "Ge", "Ge", "Ge", "Ge", "Ge", "Ge", "Ge", "Ge", "Ge", "Ge", "Ge", "Ge", "Ge", "Ge", "Ge", "Ge", "Ge", "Ge", "Ge", "Ge", "Ge", "Ge", "Ge", "Ge", "Ge", "Ge", "Ge", "Ge", "Ge", "Ge", "Ge", "Ge", "Ge", "Ge", "Ge", "Ge", "Ge", "Ge", "Ge", "Ge", "Ge", "Ge", "Ge", "Ge", "Ge", "Y", "Y", "Y", "Y", "Ge", "Ge", "B", "B", "B", "B", "B", "B", "Y", "Y", "Y", "Y", "B", "B", "B", "B", "B", "B", "B", "B", "Y", "Y", "Y", "Y", "B", "B", "B", "B", "B", "B", "B", "B"], "cartesian_positions_angstrom": [[-2.588, 6.54, -16.679], [1.392, 6.53, -16.675], [5.428, 3.036, -16.655], [1.412, 3.055, -16.639], [3.43, 4.627, -15.8], [-0.574, 1.482, -15.763], [-0.583, 4.851, -15.811], [3.427, 1.277, -15.781], [-0.606, 6.546, -14.995], [3.429, 3.069, -14.896], [-0.598, 3.026, -14.859], [3.402, 6.53, -14.559], [-2.435, 4.736, -13.905], [1.166, 4.824, -13.757], [5.196, 1.279, -13.66], [1.641, 1.277, -13.722], [-0.541, 2.649, -12.346], [3.467, 3.301, -12.429], [3.55, 6.367, -11.527], [-1.69, 6.35, -11.479], [0.68, 6.469, -11.051], [5.717, 3.875, -11.034], [1.404, 3.837, -10.985], [-3.998, 6.965, -8.773], [0.13, 6.885, -8.617], [1.936, 3.41, -8.562], [5.91, 3.459, -8.561], [2.025, 1.054, -7.838], [3.93, 4.703, -7.795], [6.102, 1.125, -7.759], [-0.056, 4.598, -7.771], [2.007, 1.158, -5.325], [0.0, 4.634, -5.325], [6.02, 1.158, -5.325], [4.013, 4.634, -5.325], [4.013, 2.317, -4.506], [2.007, 5.793, -4.506], [0.0, 2.317, -4.506], [-2.007, 5.793, -4.506], [4.013, 2.317, -2.048], [2.007, 5.793, -2.048], [0.0, 2.317, -2.048], [-2.007, 5.793, -2.048], [-2.007, 3.476, -1.229], [-4.013, 6.951, -1.229], [2.007, 3.476, -1.229], [0.0, 6.951, -1.229], [6.02, 3.476, 1.229], [4.013, 6.951, 1.229], [2.007, 3.476, 1.229], [0.0, 6.951, 1.229], [0.0, 4.634, 2.048], [2.007, 1.158, 2.048], [4.013, 4.634, 2.048], [6.02, 1.158, 2.048], [0.0, 4.634, 4.506], [2.007, 1.158, 4.506], [4.013, 4.634, 4.506], [6.02, 1.158, 4.506], [2.007, 5.793, 5.325], [4.013, 2.317, 5.325], [-2.007, 5.793, 5.325], [0.0, 2.317, 5.325], [-2.016, 5.928, 7.755], [-0.008, 2.29, 7.753], [3.875, 2.307, 7.825], [2.017, 5.806, 7.847], [5.954, 3.546, 8.369], [1.891, 3.484, 8.811], [0.015, 0.021, 8.798], [4.02, -0.003, 8.778], [-1.343, 3.452, 10.684], [0.808, 1.832, 11.256], [4.447, 1.85, 11.212], [-3.192, 5.492, 11.388], [0.507, 5.456, 11.377], [6.614, 0.288, 12.398], [2.66, 3.742, 12.421], [2.589, 0.179, 12.724], [-1.443, 3.766, 12.788], [-1.405, 5.443, 13.552], [2.619, 1.758, 13.596], [-1.406, 2.174, 13.635], [2.615, 5.466, 13.709], [0.614, 3.709, 14.461], [0.618, 0.235, 14.46], [4.603, 0.227, 14.451], [4.622, 3.716, 14.5], [6.638, 2.009, 15.415], [2.627, 1.926, 15.394], [-1.392, 5.438, 15.424], [2.622, 5.455, 15.452], [-1.383, 3.714, 16.412], [2.623, 3.716, 16.393], [2.633, 0.223, 16.39], [6.632, 0.227, 16.4], [4.645, 5.452, 17.309], [0.605, 5.448, 17.305], [0.612, 1.97, 17.288], [4.635, 1.961, 17.292], [-1.395, 3.698, 18.239], [2.624, 3.696, 18.223], [2.624, 0.244, 18.218], [6.637, 0.234, 18.22], [-1.397, 5.485, 19.23], [2.629, 5.461, 19.188], [2.636, 1.958, 19.173], [6.623, 1.928, 19.206]]}}], "notes_on_the_results": {"notes": ["at hole barriers under 0.02 eV the Fermi level is inside r²SCAN's own valence band, whose holes may hold the barrier up", "in its cell the two crystals have mixed, so the interface isn't abrupt: the barrier there is that of the mixed layer found, and not of the contact's own crystal and face, and the interface energy includes the heat of that reaction, as far as this thin cell and short search let it go", "the search could add or remove atoms at the chemical potentials given, as if from a reservoir, and the interface energy includes what that gained; had the two crystals been their only source, with pure elements left over, the same cells would give 0.89 J/m², or less if those elements reacted in turn"]}, "run_times": ["structure search with the learned potential PET-MAD, 3 runs (88 to 146 atoms): 407 to 714 s each on 16 vCPUs (AMD EPYC, Intel Xeon).", "r²SCAN relaxation in our DFT code (108 atoms): 77 s on 16 vCPUs (Intel Xeon).", "r²SCAN single point in our DFT code (108 atoms): 332 s on 16 vCPUs (Intel Xeon)."]}